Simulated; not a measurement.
{"reaction": "[Y(C₂H₅O₇P₂)(H₂O)₆] ⇌ [Y(C₂H₄O₇P₂)(H₂O)₄]⁻ + 2 H₂O + H⁺", "what": "Loss of a proton from Y(III) with 1 × 1-hydroxyethane-1,1-diphosphonate, at a net charge of 0", "ligand": {"name": "1-hydroxyethane-1,1-diphosphonate", "as_a_neutral_molecule": "C₂H₈O₇P₂", "SMILES_without_its_movable_protons,_and_with_its_donors_numbered": "[O-:1]P([O-:2])(=[O:3])C(C)([O-:7])P([O-:4])([O-:5])=[O:6]"}, "about": "An equilibrium in water at 25 °C and infinite dilution, of the sort that decides what wet etches, cleans and polishes dissolve and keep in solution. A complex here has one central atom, and is given in its lowest form found, with whatever number of bound waters that has. Ions and ligands are crossed to fill series, so many of these species would really precipitate, polymerise or react further, or form too slowly to be seen, and none of that is considered.", "series": ["Loss of a proton from M(III) with 1 × 1-hydroxyethane-1,1-diphosphonate, at a net charge of 0", "Loss of a proton from Y(III) with 1 × L, at a net charge of 0", "Loss of a proton from Y(III) with n × 1-hydroxyethane-1,1-diphosphonate, at a net charge of +2 − 2n", "Loss of a proton from Y(III) with 1 × 1-hydroxyethane-1,1-diphosphonate, at a net charge of q"], "method": {"solvent": "There are two models of the water, both inside a continuum. The fuller one gives each solute 12 explicit outer waters, beyond any that are bound to its centre. The other has no outer waters. The continuum has no hydrogen bonds, and hydrates small or highly charged ions too weakly, so without outer waters a reaction that neutralises charge is often too favourable by many powers of ten.", "structures": "The learned potential OrbMol-v2, with a cheap continuum and corrections from DFT, searched the number of bound waters, the donors, the protons' places, the shape and the conformation. The lowest forms were then relaxed in B3LYP-D4 by PySCF, in C-PCM water with SMD's radii, with def2-SVP on H to F, def2-TZVP on heavier atoms (less the main groups' f functions), and diffuse functions on N, chalcogens and halogens. They were ranked by their free energy in ωB97M-V, the main method, less 8 kJ/mol for each bound water, which is our estimate of its gain from outer waters. The lowest was given outer waters, as were any close second and any likely form with one or two more bound waters, which may last only among outer ones. The lowest of those was then taken, by that method and the potential's vibrations, or by DFT's own where those were in doubt. It's used in every method. The model with no outer waters uses the form from which that cluster was begun, which needn't be its own lowest. Except under its clusters, a species is described below as it is with no outer waters.", "outer_waters": "The learned potential searched about 250 arrangements of the outer waters on that form, and B3LYP-D4 relaxed the whole of the likeliest cluster in which the solute keeps its protons and ligands. Its vibrations are from one-sided differences of DFT's forces, less the potential's estimate of their anharmonic error. A solute X has the chemical potential of X(H₂O)₁₂, less that of (H₂O)₁₂ at a twelfth of the liquid's concentration. One minimum so stands for the liquid's many arrangements. Bound waters may come off as it relaxes, which leaves more than 12 outer ones, and those further ones are subtracted at water's own chemical potential. The solute's conformation isn't searched again among the waters, so it may keep an inner hydrogen bond that they would really open. A free ligand, or an ion with only water's ligands, usually has the mean of two or three independent searches. Any CCSD(T) value with outer waters is ωB97M-V's, plus what CCSD(T) changes in the reaction without them, in which each proton is for this counted as H₃O⁺ less H₂O. There is none if a species has another form among the waters.", "free_energies": "All methods share the terms for nuclear motion: a rigid rotor with B3LYP-D4's unscaled harmonic vibrations, from differences of its forces, with Grimme's free-rotor entropy for modes under about 100 cm⁻¹. Small imaginary wavenumbers, which waters' nearly free turns often give, count as real. The terms include the spin's multiplicity and the symmetry number, which for a complex and its clusters is that of its donors on the nearest ideal polyhedron, halved if it's chiral and its ligand isn't. A linear complex has the whole molecule's, if that is larger. Other forms, conformers and orbital degeneracy aren't counted. Solutes are at 1 mol/L, and water is the pure liquid.", "further_searches": "DFT also relaxed a form of [Y(C₂H₄O₇P₂)(H₂O)₄]⁻ that was taken from a like ion or from a second search, and compared it with outer waters.", "energies": "Final energies are single points by PySCF, in the def2-TZVPD basis with density fitting, in SMD's continuum of water at 25 °C, with SMD18's radii for Br and I and at least 2 Å for each metal. Elements past Kr have def2's scalar-relativistic core potentials, and there is no other relativity, no spin–orbit coupling and no counterpoise correction. The second continuum is C-PCM, with 1.2 times the van der Waals radii (1.32 Å for H, and at least 2.4 Å for metals) and no surface tensions. The values in a vacuum are on the same structures. There most ions with two or more negative charges don't bind their last electrons, which only the basis holds in.", "water": "With outer waters, a water molecule's chemical potential is the step from (H₂O)₁₂ to (H₂O)₁₃, by the means of about 16 searches of each. Without them, it's that of one molecule in the continuum, at 55.34 mol/L.", "protons": "With outer waters, the proton's chemical potential is calculated, as the step from (H₂O)₁₂ to H⁺(H₂O)₁₂. Without them it isn't calculated: its hydration free energy is −1112.5 kJ/mol, which Tissandier and colleagues derived from measurements (as given by Kelly, Cramer and Truhlar, J. Phys. Chem. B 111, 408).", "properties": "Charges, spins and Wiberg's bond orders are of ωB97M-V's orbitals in SMD, in intrinsic atomic orbitals that are built on the free atoms' Hartree–Fock orbitals. The frontier levels are that calculation's too, where the lowest empty one is often a diffuse state, and the dipole is about the centre of mass.", "tests": "Of 464 species that were searched again with twice the starts, 13 came out over 14 kJ/mol lower with outer waters, which is 2.5 powers of ten in a constant, and 13 as much higher. The largest fall was 25 kJ/mol. Of 925 searches of outer waters on ions that had several, 1 ended over 25 kJ/mol above their middle one, or the lower of two. Such a stray is left out, but wouldn't be noticed in a complex with a ligand, which nearly always has only one. In 189 reactions with no outer waters, ωB97M-V/def2-QZVPPD was 2.9 kJ/mol from the main method on average (4.2% of their free energies' mean size). In 189 reactions with no outer waters, ωB97M-V by Psi4 was 0.9 kJ/mol from the main method on average (1.3% of their free energies' mean size).", "runs": "The runs below include those on rival forms, whose warnings needn't apply to the forms that are used."}, "results": [{"model": "with 12 outer waters", "equation": "[Y(C₂H₅O₇P₂)(H₂O)₆] ⇌ [Y(C₂H₄O₇P₂)(H₂O)₄]⁻ + 2 H₂O + H⁺", "known_error": "Against 183 pKa values of complexes and oxoacids that were measured, or follow from measured constants, ωB97M-V's values with 12 outer waters were 1.6 powers of ten off on average (26% of their mean size), with a mean error of −0.3. The other methods' average misses were: PBE0-D3(BJ) 2.2, r²SCAN-D4 2.6, CCSD(T) 2.1 (on 81). Between like-charged cases that differ only in the ion or the ligand, the 1548 changes were off by 55% of their measured mean size, and 90% of the 1221 of a power of ten or more had the right sign. Within one oxidation state, the 563 changes were off by 80% of their measured mean size, and 85% of the 362 of a power of ten or more had the right sign. The check of ωB97M-V, whose marks were 2 powers of ten, 50% and 85%, was missed. For the 50 with this case's charges, the mean error was −1.0, with a standard deviation of 2.2. For the 4 with this ligand, the mean error was +0.4. Too few have this ion to give an error for those.", "scatter": "Independent searches of one solute's outer waters scatter by about 6 kJ/mol, which here is a standard deviation of about 1.4 in the value.", "pKa": {"ωB97M-V": 8.9, "PBE0-D3(BJ)": 4.9, "r²SCAN-D4": 6.7}, "agreement": "The 3 methods agree in sign, and span 4.0, or 45% of ωB97M-V's value. They share the structures and the model of the water, whose errors aren't in that spread."}, {"model": "with no outer waters", "equation": "[Y(C₂H₅O₇P₂)(H₂O)₆] ⇌ [Y(C₂H₄O₇P₂)(H₂O)₄]⁻ + 2 H₂O + H⁺", "known_error": "Against 184 pKa values of complexes and oxoacids that were measured, or follow from measured constants, ωB97M-V's values with no outer waters were 3.7 powers of ten off on average (61% of their mean size), with a mean error of −1.6. The other methods' average misses were: PBE0-D3(BJ) 3.7, r²SCAN-D4 3.6, LC-ωPBE-D3(BJ) 3.8, CCSD(T) 4.3 (on 98). Between like-charged cases that differ only in the ion or the ligand, the 1583 changes were off by 91% of their measured mean size, and 87% of the 1256 of a power of ten or more had the right sign. Within one oxidation state, the 564 changes were off by 118% of their measured mean size, and 85% of the 363 of a power of ten or more had the right sign. The check of ωB97M-V, whose marks were 2 powers of ten, 50% and 85%, was missed. For the 51 with this case's charges, the mean error was −1.4, with a standard deviation of 3.9. For the 4 with this ligand, the mean error was +0.4. Too few have this ion to give an error for those.", "pKa": {"ωB97M-V": 5.6, "PBE0-D3(BJ)": 7.8, "r²SCAN-D4": 7.8, "LC-ωPBE-D3(BJ)": 6.8}, "agreement": "The 4 methods agree in sign, and span 2.2, or 39% of ωB97M-V's value. They share the structures and the model of the water, whose errors aren't in that spread.", "in_another_continuum": {"ωB97M-V in C-PCM": 10.6}}], "free_energy's_parts_kJ_per_mol": {"ωB97M-V energy in a vacuum": 1513.3, "ωB97M-V SMD solvation": -251.6, "the protons' cited hydration": -1112.5, "B3LYP-D4 nuclear motion, with spin and symmetry": -117.3, "total with no outer waters": 31.9, "ωB97M-V change to the model with outer waters": 19.0, "total with 12 outer waters": 50.9}, "species": [{"species": "[Y(C₂H₅O₇P₂)(H₂O)₆]", "spin": "singlet", "coordination_number": 8, "shape": "square antiprismatic", "bonds_to_the_centre": [{"donor": "phosphoryl O of C₂H₅O₇P₂", "B3LYP-D4_lengths_Å": [2.254, 2.307], "ωB97M-V_bond_orders": [0.49, 0.42]}, {"donor": "H₂O", "B3LYP-D4_lengths_Å": [2.401, 2.436, 2.437, 2.437, 2.458, 2.46], "ωB97M-V_bond_orders": [0.32, 0.3, 0.29, 0.28, 0.28, 0.28]}], "ωB97M-V_charges_e": {"Y": 1.39, "C₂H₅O₇P₂": -2.2, "H₂O, on average": 0.13}, "the_ligands'_movable_protons_are_on": {"phosphoryl O": 1, "alcohol O": 1}, "most_positive_proton": {"on": "O", "ωB97M-V_charge_e": 0.431, "B3LYP-D4_bond_length_Å": 0.97}, "ωB97M-V_levels_eV": {"highest filled": -9.501, "lowest empty": 0.449}, "ωB97M-V_dipole_D": 37.76, "ωB97M-V_SMD_solvation_energy_kJ_per_mol": -493.0, "B3LYP-D4_zero_point_energy_kJ_per_mol": 635.5, "symmetry_number": 1.0, "searched": {"relaxations by the learned potential": 308, "constitutions ranked by DFT": 32, "forms that DFT began to relax": 9}, "other_forms": [{"form": "[Y(C₂H₅O₇P₂)(H₂O)₅]", "spin": "singlet", "shape": "dodecahedral", "donors": {"phosphoryl O of C₂H₅O₇P₂": 3, "H₂O": 5}, "the_ligands'_movable_protons_are_on": {"phosphoryl O": 1, "alcohol O": 1}, "free_energy_above_it_with_no_outer_waters_kJ_per_mol": {"ωB97M-V": -5.5, "PBE0-D3(BJ)": -2.9, "r²SCAN-D4": 0.4, "LC-ωPBE-D3(BJ)": -8.5}}, {"form": "[Y(C₂H₅O₇P₂)(H₂O)₄]", "spin": "singlet", "shape": "capped trigonal prismatic", "donors": {"phosphoryl O of C₂H₅O₇P₂": 3, "H₂O": 4}, "the_ligands'_movable_protons_are_on": {"phosphoryl O": 1, "alcohol O": 1}, "free_energy_above_it_with_no_outer_waters_kJ_per_mol": {"ωB97M-V": 6.0, "PBE0-D3(BJ)": 4.5, "r²SCAN-D4": 12.9, "LC-ωPBE-D3(BJ)": -1.0}}], "B3LYP-D4_harmonic_wavenumbers_cm⁻¹": "27 42 46 70 82 96 100 114 120 122 128 133 142 154 158 162 171 176 187 195 208 218 227 231 235 244 249 264 267 271 273 278 287 296 297 303 312 314 332 342 348 353 366 405 444 453 457 460 464 475 496 507 536 545 548 555 583 630 783 825 894 911 950 978 983 1007 1039 1081 1100 1128 1137 1158 1350 1380 1434 1442 1554 1562 1569 1576 1593 1596 2904 3038 3120 3144 3213 3536 3750 3755 3759 3760 3765 3809 3810 3836 3838 3839 3846", "B3LYP-D4_atoms_Å": "Y 0.000 0.000 0.000; O -1.849 0.636 -1.224; P -2.039 1.954 -1.965; O -0.952 2.322 -2.937; O -3.401 1.853 -2.826; C -2.361 3.297 -0.753; C -2.483 4.643 -1.467; O -3.625 2.971 -0.137; P -1.044 3.318 0.608; O 0.004 2.240 0.243; O -0.441 4.696 0.708; O -1.854 2.870 1.838; H -3.279 4.605 -2.227; H -2.732 5.428 -0.739; H -1.542 4.915 -1.963; O -1.473 -1.920 -0.295; O 2.255 0.552 0.741; O -1.461 0.307 1.881; O 1.326 -1.800 -1.025; O 1.029 0.766 -2.071; O 0.622 -1.530 1.821; H -4.180 1.611 -2.298; H -3.414 2.788 0.803; H -2.366 -1.643 -0.555; H -1.588 -2.540 0.442; H 2.921 -0.153 0.752; H 2.672 1.300 0.284; H -1.701 1.288 1.949; H -2.298 -0.179 1.836; H 1.165 -2.708 -0.725; H 2.291 -1.693 -1.027; H 1.219 0.061 -2.708; H 0.389 1.382 -2.525; H -0.066 -1.690 2.486; H 1.008 -2.397 1.622", "forms_compared_with_outer_waters": {"about": "Each is from its own search, and as DFT left it. Their free energies are by ωB97M-V and the learned potential's vibrations, and are unsure by about 10 kJ/mol. ", "forms": [{"form": "[Y(C₂H₅O₇P₂)(H₂O)₆]", "spin": "singlet", "shape": "square antiprismatic", "donors": {"phosphoryl O of C₂H₅O₇P₂": 2, "H₂O": 6}, "the_ligands'_movable_protons_are_on": {"phosphoryl O": 1, "alcohol O": 1}, "free_energy_kJ_per_mol": 0}, {"form": "[Y(C₂H₅O₇P₂)(H₂O)₅]", "spin": "singlet", "shape": "dodecahedral", "donors": {"phosphoryl O of C₂H₅O₇P₂": 3, "H₂O": 5}, "the_ligands'_movable_protons_are_on": {"phosphoryl O": 1, "alcohol O": 1}, "free_energy_kJ_per_mol": 9}, {"form": "[Y(C₂H₅O₇P₂)(H₂O)₆]", "spin": "singlet", "shape": "dodecahedral", "donors": {"phosphoryl O of C₂H₅O₇P₂": 2, "H₂O": 6}, "the_ligands'_movable_protons_are_on": {"phosphoryl O": 1, "alcohol O": 1}, "free_energy_kJ_per_mol": 11}]}, "its_clusters_with_outer_waters": [{"hydrogen_bonds_given_to_the_outer_waters": 7, "hydrogen_bonds_taken_from_them": 7, "ωB97M-V_charge_on_them_e": 0.08, "B3LYP-D4_bonds_to_the_centre_Å": {"phosphoryl O of C₂H₅O₇P₂": [2.252, 2.355], "H₂O": [2.405, 2.412, 2.422, 2.444, 2.445, 2.481]}, "ωB97M-V_chemical_potential_less_that_with_no_outer_waters_kJ_per_mol": -45.6}], "the_first_cluster's_B3LYP-D4_atoms_Å": "Y 0.000 0.000 0.000; O -2.042 0.844 -0.814; P -2.371 2.280 -1.208; O -1.499 2.886 -2.280; O -3.881 2.297 -1.752; C -2.378 3.353 0.286; C -2.793 4.779 -0.081; O -3.356 2.806 1.199; P -0.696 3.299 1.152; O 0.134 2.197 0.476; O -0.039 4.655 1.028; O -1.089 2.874 2.577; H -3.811 4.780 -0.499; H -2.785 5.410 0.820; H -2.110 5.219 -0.818; O -1.520 -1.910 0.132; O 2.372 0.344 0.196; O -1.158 0.186 2.144; O 0.873 -1.758 -1.418; O 0.568 1.051 -2.096; O 0.999 -1.517 1.689; H -4.501 1.790 -1.163; H -2.879 2.643 2.040; H -1.766 -2.285 -0.726; H -2.374 -1.664 0.568; H 2.882 -0.378 0.591; H 2.921 0.694 -0.564; H -1.179 1.132 2.440; H -2.093 -0.109 2.081; H 0.187 -2.098 -2.043; H 1.616 -1.488 -2.004; H 0.496 0.515 -2.918; H -0.034 1.812 -2.242; H 0.346 -1.703 2.382; H 1.286 -2.385 1.362; O 2.710 -0.881 -3.368; H 3.261 -1.504 -3.866; H 1.966 -0.644 -3.964; O 0.243 -0.292 -4.511; H -0.431 0.405 -4.719; H -0.266 -1.075 -4.203; O 3.808 1.205 -1.872; H 3.440 2.084 -2.129; H 3.462 0.558 -2.525; O -3.636 -0.945 1.522; H -4.266 -0.333 1.073; H -4.166 -1.488 2.124; O -1.598 1.713 -4.829; H -1.511 2.182 -3.969; H -2.503 1.327 -4.771; O -4.172 0.770 -4.224; H -4.257 1.482 -3.563; H -3.910 0.005 -3.662; O -5.147 1.014 0.283; H -4.662 1.705 0.799; H -6.088 1.135 0.482; O 0.495 4.773 -1.711; H 0.395 4.821 -0.730; H -0.214 4.146 -1.975; O 2.910 3.745 -2.450; H 2.982 3.979 -3.387; H 2.020 4.087 -2.169; O -2.008 4.706 4.350; H -2.341 4.189 5.098; H -1.670 4.031 3.708; O -3.238 -1.073 -2.369; H -3.897 -1.544 -1.837; H -2.835 -0.402 -1.761; O -1.058 -2.401 -3.267; H -1.253 -3.280 -3.622; H -1.924 -2.012 -2.983"}, {"species": "[Y(C₂H₄O₇P₂)(H₂O)₄]⁻", "spin": "singlet", "coordination_number": 7, "shape": "capped trigonal prismatic", "opposite_each_other": ["H₂O and phosphoryl O of C₂H₄O₇P₂", "H₂O and phosphoryl O of C₂H₄O₇P₂"], "bonds_to_the_centre": [{"donor": "phosphoryl O of C₂H₄O₇P₂", "B3LYP-D4_lengths_Å": [2.226, 2.325, 2.337], "ωB97M-V_bond_orders": [0.51, 0.42, 0.41]}, {"donor": "H₂O", "B3LYP-D4_lengths_Å": [2.388, 2.407, 2.413, 2.419], "ωB97M-V_bond_orders": [0.33, 0.3, 0.31, 0.3]}], "ωB97M-V_charges_e": {"Y": 1.43, "C₂H₄O₇P₂": -3.04, "H₂O, on average": 0.15}, "the_ligands'_movable_protons_are_on": {"alcohol O": 1}, "most_positive_proton": {"on": "O", "ωB97M-V_charge_e": 0.437, "B3LYP-D4_bond_length_Å": 0.971}, "ωB97M-V_levels_eV": {"highest filled": -9.28, "lowest empty": 0.557}, "ωB97M-V_dipole_D": 33.31, "ωB97M-V_SMD_solvation_energy_kJ_per_mol": -683.0, "B3LYP-D4_zero_point_energy_kJ_per_mol": 474.0, "symmetry_number": 0.5, "searched": {"relaxations by the learned potential": 308, "constitutions ranked by DFT": 32, "forms that DFT began to relax": 9}, "other_forms": [{"form": "[Y(C₂H₅O₇P₂)(OH)(H₂O)₄]⁻", "spin": "singlet", "shape": "dodecahedral", "donors": {"phosphoryl O of C₂H₅O₇P₂": 3, "H₂O": 4, "OH": 1}, "the_ligands'_movable_protons_are_on": {"alcohol O": 1, "phosphoryl O": 1}, "free_energy_above_it_with_no_outer_waters_kJ_per_mol": {"ωB97M-V": 22.4, "PBE0-D3(BJ)": 26.1, "r²SCAN-D4": 19.8, "LC-ωPBE-D3(BJ)": 29.0}}, {"form": "[Y(C₂H₅O₇P₂)(OH)(H₂O)₅]⁻", "spin": "singlet", "shape": "square antiprismatic", "donors": {"phosphoryl O of C₂H₅O₇P₂": 2, "H₂O": 5, "OH": 1}, "the_ligands'_movable_protons_are_on": {"alcohol O": 1, "phosphoryl O": 1}, "free_energy_above_it_with_no_outer_waters_kJ_per_mol": {"ωB97M-V": 31.4, "PBE0-D3(BJ)": 31.9, "r²SCAN-D4": 23.3, "LC-ωPBE-D3(BJ)": 40.1}}, {"form": "[Y(C₂H₅O₇P₂)(OH)(H₂O)₆]⁻", "spin": "singlet", "shape": "dodecahedral", "donors": {"phosphoryl O of C₂H₅O₇P₂": 1, "H₂O": 6, "OH": 1}, "the_ligands'_movable_protons_are_on": {"alcohol O": 1, "phosphoryl O": 1}, "free_energy_above_it_with_no_outer_waters_kJ_per_mol": {"ωB97M-V": 44.4, "PBE0-D3(BJ)": 40.7, "r²SCAN-D4": 31.0, "LC-ωPBE-D3(BJ)": 53.5}}], "B3LYP-D4_harmonic_wavenumbers_cm⁻¹": "16i 42 50 58 67 82 85 98 111 117 125 148 168 193 197 201 210 212 214 242 248 256 260 263 275 282 296 297 303 311 316 354 372 388 405 429 444 450 466 489 510 524 536 560 574 641 782 904 920 932 962 970 1010 1069 1085 1107 1136 1150 1307 1373 1435 1441 1559 1569 1570 1603 2982 3030 3110 3132 3660 3752 3754 3756 3807 3828 3830 3836", "B3LYP-D4_atoms_Å": "Y 0.000 0.000 0.000; O -1.486 -0.790 -1.457; P -2.808 -1.511 -1.063; O -3.479 -2.165 -2.257; O -3.681 -0.542 -0.265; C -2.325 -2.952 0.035; C -3.514 -3.377 0.904; O -1.943 -4.043 -0.835; P -0.850 -2.565 1.093; O 0.351 -2.306 0.143; O -0.646 -3.661 2.103; O -1.142 -1.152 1.666; H -3.283 -4.320 1.421; H -4.411 -3.533 0.283; H -3.750 -2.615 1.661; O 0.396 1.839 -1.511; O -1.958 1.375 0.358; O 0.789 1.419 1.777; O 2.341 -0.177 -0.436; H -2.496 -3.958 -1.633; H 0.936 1.679 -2.302; H -0.388 2.319 -1.823; H -2.714 0.730 0.182; H -2.083 1.692 1.265; H 0.210 1.554 2.545; H 1.670 1.240 2.143; H 2.834 0.495 -0.933; H 2.696 -1.037 -0.715", "forms_compared_with_outer_waters": {"about": "Each is from its own search, and as DFT left it. Their free energies are by ωB97M-V and B3LYP-D4's vibrations, since the learned potential's were in doubt here.", "forms": [{"form": "[Y(C₂H₄O₇P₂)(H₂O)₄]⁻", "spin": "singlet", "shape": "capped trigonal prismatic", "donors": {"phosphoryl O of C₂H₄O₇P₂": 3, "H₂O": 4}, "the_ligands'_movable_protons_are_on": {"alcohol O": 1}, "free_energy_kJ_per_mol": 0}, {"form": "[Y(C₂H₅O₇P₂)(OH)(H₂O)₆]⁻", "spin": "singlet", "shape": "square antiprismatic", "donors": {"phosphoryl O of C₂H₅O₇P₂": 1, "H₂O": 6, "OH": 1}, "the_ligands'_movable_protons_are_on": {"alcohol O": 1, "phosphoryl O": 1}, "free_energy_kJ_per_mol": 1}, {"form": "[Y(C₂H₅O₇P₂)(OH)(H₂O)₄]⁻", "spin": "singlet", "shape": "dodecahedral", "donors": {"phosphoryl O of C₂H₅O₇P₂": 3, "H₂O": 4, "OH": 1}, "the_ligands'_movable_protons_are_on": {"alcohol O": 1, "phosphoryl O": 1}, "free_energy_kJ_per_mol": 9}, {"form": "[Y(C₂H₅O₇P₂)(OH)(H₂O)₅]⁻", "spin": "singlet", "shape": "square antiprismatic", "donors": {"phosphoryl O of C₂H₅O₇P₂": 2, "H₂O": 5, "OH": 1}, "the_ligands'_movable_protons_are_on": {"alcohol O": 1, "phosphoryl O": 1}, "free_energy_kJ_per_mol": 13}, {"form": "[Y(C₂H₅O₇P₂)(OH)(H₂O)₆]⁻", "spin": "singlet", "shape": "capped square antiprismatic", "donors": {"phosphoryl O of C₂H₅O₇P₂": 2, "H₂O": 6, "OH": 1}, "the_ligands'_movable_protons_are_on": {"alcohol O": 1, "phosphoryl O": 1}, "free_energy_kJ_per_mol": 28}]}, "its_clusters_with_outer_waters": [{"hydrogen_bonds_given_to_the_outer_waters": 7, "hydrogen_bonds_taken_from_them": 11, "ωB97M-V_charge_on_them_e": -0.26, "B3LYP-D4_bonds_to_the_centre_Å": {"phosphoryl O of C₂H₄O₇P₂": [2.256, 2.352, 2.373], "H₂O": [2.368, 2.376, 2.41, 2.441]}, "ωB97M-V_chemical_potential_less_that_with_no_outer_waters_kJ_per_mol": -51.7}], "the_first_cluster's_B3LYP-D4_atoms_Å": "Y 0.000 0.000 0.000; O -1.400 -0.830 -1.563; P -2.671 -1.676 -1.299; O -3.227 -2.282 -2.581; O -3.678 -0.830 -0.516; C -2.151 -3.150 -0.279; C -3.346 -3.724 0.488; O -1.628 -4.130 -1.203; P -0.767 -2.720 0.883; O 0.453 -2.330 0.014; O -0.541 -3.848 1.853; O -1.182 -1.363 1.508; H -3.069 -4.686 0.940; H -4.198 -3.889 -0.190; H -3.668 -3.044 1.288; O 0.267 1.866 -1.502; O -2.085 1.213 0.372; O 0.565 1.285 1.907; O 2.304 0.017 -0.579; H -2.206 -4.123 -1.987; H 0.793 1.585 -2.291; H -0.578 2.267 -1.816; H -2.789 0.539 0.185; H -2.171 1.483 1.318; H -0.235 1.494 2.446; H 0.914 2.152 1.577; H 2.406 0.179 -1.544; H 2.747 -0.849 -0.386; O -0.536 -6.222 0.404; H -0.459 -5.485 1.052; H -0.961 -5.760 -0.344; O -3.001 -0.753 3.379; H -3.843 -0.747 2.868; H -2.334 -1.077 2.718; O 1.476 3.432 0.498; H 0.997 4.268 0.606; H 1.088 3.017 -0.305; O -4.746 1.257 -1.998; H -3.986 1.869 -2.058; H -4.404 0.516 -1.442; O 0.385 -1.658 -3.473; H -0.231 -1.408 -2.744; H -0.223 -2.062 -4.131; O -2.296 2.802 -1.800; H -2.411 3.753 -1.654; H -2.302 2.389 -0.901; O -1.917 1.675 3.047; H -2.380 0.832 3.315; H -2.291 2.389 3.584; O 1.873 0.572 -3.256; H 1.361 -0.236 -3.523; H 2.398 0.842 -4.023; O -1.786 -2.795 -4.823; H -1.719 -3.759 -4.896; H -2.314 -2.637 -3.997; O -4.675 -0.531 -4.173; H -4.772 0.197 -3.521; H -4.165 -1.201 -3.662; O -5.216 -0.817 1.686; H -5.691 0.024 1.620; H -4.674 -0.869 0.856; O 3.099 -2.517 0.026; H 2.114 -2.616 0.116; H 3.449 -2.606 0.925"}], "run_times": ["a search by a learned potential (OrbMol-v2, with a cheap continuum), with single points and forces by B3LYP-D4 in C-PCM water in PySCF, 2 runs (40 to 41 atoms): 1,732 to 2,244 s each on 16 vCPUs (AMD EPYC, Intel Xeon).", "relaxation of the likeliest forms by B3LYP-D4 in C-PCM water, in PySCF, 3 runs (28 to 40 atoms): 528 to 3,509 s each on 16 vCPUs (AMD EPYC, Intel Xeon).", "a search by a learned potential (OrbMol-v2, with a cheap continuum), with single points by B3LYP-D4 in C-PCM water in PySCF (3 atoms): 18 s on 8 vCPUs (AMD EPYC).", "relaxation of the likeliest forms by B3LYP-D4 in C-PCM water, in PySCF (3 atoms): 17 s on 4 vCPUs (AMD EPYC).", "vibrations by B3LYP-D4 in C-PCM water, in PySCF (3 atoms): 5 s on 4 vCPUs (AMD EPYC).", "def2-TZVPD single points in PySCF, in four functionals in SMD water, and in ωB97M-V also in C-PCM and a vacuum (3 atoms): 11 s on 4 vCPUs (AMD EPYC).", "def2-TZVPD single points in PySCF, in four functionals in SMD water, and in ωB97M-V also in C-PCM and a vacuum, 4 runs (34 to 37 atoms): 988 to 1,526 s each on 16 vCPUs (AMD EPYC).", "def2-TZVPD single points in PySCF, in four functionals in SMD water, and in ωB97M-V also in C-PCM and a vacuum, 5 runs (28 to 32 atoms): 1,099 to 2,011 s each on 8 vCPUs (AMD EPYC, Intel Xeon).", "vibrations by B3LYP-D4 in C-PCM water, in PySCF, 8 runs (28 to 37 atoms): 1,106 to 3,157 s each on 32 vCPUs (AMD EPYC, Intel Xeon).", "a search for forms with more bound waters by a learned potential (OrbMol-v2, with a cheap continuum), with single points by B3LYP-D4 in C-PCM water in PySCF, 2 runs (37 to 38 atoms): 143 to 183 s each on 16 vCPUs (AMD EPYC).", "a search of outer waters by a learned potential (OrbMol-v2, with a cheap continuum), 8 runs (64 to 74 atoms): 905 to 2,125 s each on 32 vCPUs (AMD EPYC, Intel Xeon).", "relaxation with outer waters by B3LYP-D4 in C-PCM water, in PySCF, 8 runs (64 to 74 atoms): 1,365 to 3,768 s each on 32 vCPUs (AMD EPYC, Intel Xeon).", "def2-TZVPD single points in PySCF, in three functionals in SMD water, 7 runs (67 to 74 atoms): 1,261 to 2,942 s each on 60 vCPUs (AMD EPYC, Intel Xeon).", "vibrations with outer waters by B3LYP-D4 in C-PCM water, in PySCF, 36 runs (64 to 73 atoms): 2,604 to 7,839 s each on 32 vCPUs (AMD EPYC, Intel Xeon).", "def2-TZVPD single points in PySCF, in three functionals in SMD water (64 atoms): 2,058 s on 32 vCPUs (AMD EPYC)."]}